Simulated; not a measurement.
{"formula": "RbCoCr2O8", "space_group": "P-1", "property": "orbital make-up of the electronic states", "method": {"name": "r²SCAN+U (U = 2.3 eV on Co and 1 eV on Cr), with Löwdin's projections of the states", "program": "our DFT code", "known_error": "In our tests on eleven compounds of Cr to Ni, VASP's U, which acts on other orbitals than our DFT code's, gave the d states 1 to 9 points more of the valence edge, in one made the lowest empty state another band's, and moved the d states' centre up by up to 0.4 eV and the anion's p down by up to 0.6 in the five where those were compared, while another choice of orbitals often changes a share by 10 to 60% of itself."}, "notes": ["Our DFT code projects the states on free atoms' orbitals, made orthogonal by Löwdin's method, and our own script averages over energy, so counts and shares are approximate.", "A shell's centre is the mean energy of the middle 80% of its filled states, over all its element's atoms, and its marks are the means around their 10% and 90% points. Its count includes its share of the bonds, so a formally empty shell has one too.", "What a shell has below the lowest energy that is counted, as in the 2s bands of N, O and F, is left out, so its count can be short.", "Energies are from the valence-band top, and states are counted down to −12 eV, or −17 for Rb 4p. A shell may have gaps between its marks, so its centre is a mean and needn't be a level. Weight in a distant band can pull a mark far out, and the centre too.", "The U lowers the filled states of the shell that it acts on and raises the empty ones, so these figures depend on its size.", "The shares of the highest filled and the lowest empty state are means over any states that are degenerate with them. Those within 0.3 eV can differ, since a flatter band nearby can outweigh that state.", "The rest of the states lies in shells that aren't named, such as most elements' outer s, or in no orbital, as between the atoms. Most metals' empty p shells aren't projected on, so their neighbours' counts and shares take in part of that weight.", "These states are calculated without spin–orbit coupling, which would split Rb 4p.", "The remaining notes are on the crystal's structure and ground state.", "In a compound of low-spin Fe, Co or Ni without moments, the gap in r²SCAN+U can be too wide as well as too narrow."], "values": {"filled_shells": {"Rb 4p": {"electrons_per_atom": 6.0, "centre_eV": -8.64, "lower_mark_eV": -8.7, "upper_mark_eV": -8.5}, "Co 3d": {"electrons_per_atom": 7.1, "centre_eV": -2.27, "lower_mark_eV": -4.8, "upper_mark_eV": -0.3}, "Cr 3d": {"electrons_per_atom": 3.9, "centre_eV": -3.95, "lower_mark_eV": -5.2, "upper_mark_eV": -2.2}, "O 2p": {"electrons_per_atom": 4.7, "centre_eV": -2.6, "lower_mark_eV": -4.9, "upper_mark_eV": -0.6}}, "shares_within_0.3_eV_of_the_valence_band_top_percent": {"O 2p": 66, "Co 3d": 32, "Cr 3d": 1, "the rest": 1}, "shares_within_0.3_eV_of_the_conduction_band_bottom_percent": {"Cr 3d": 37, "Co 3d": 31, "O 2p": 25, "the rest": 7}, "shares_of_the_highest_filled_state_percent": {"O 2p": 62, "Co 3d": 35, "Cr 3d": 2, "the rest": 1}, "shares_of_the_lowest_empty_state_percent": {"Cr 3d": 37, "Co 3d": 33, "O 2p": 23, "the rest": 7}}, "structure": {"cell": {"a": 4.848, "b": 5.136, "c": 8.354, "alpha": 71.2, "beta": 77.2, "gamma": 62.82}, "sites": [["Rb", "1a", 0, 0, 0], ["Co", "1h", 0.5, 0.5, 0.5], ["Cr", "2i", 0.1708, 0.2284, 0.3133], ["O", "2i", 0.212, 0.559, 0.693], ["O", "2i", 0.2345, 0.8647, 0.3619], ["O", "2i", 0.3063, 0.2985, 0.4496], ["O", "2i", 0.3252, 0.3143, 0.1253]], "relaxed_in": "r²SCAN+U (U = 2.3 eV on Co and 1 eV on Cr)", "starting_structure": "a calculated one from the Open Quantum Materials Database"}, "ground_state": {"method": "r²SCAN+U", "program": "our DFT code", "energy_above_hull_meV_per_atom": 37, "magnetic_order": "none"}, "notes_on_the_results": {"notes": ["The highest energy at which Rb 4p holds most of the states is −8.51 eV, and the next band begins 2.70 eV above that."]}, "run_times": {"this_property": ["Our DFT code, r²SCAN+U single point with density of states (12 atoms, 144 k-points, 1,183-point k-mesh for the density of states): 44 s on 16 vCPUs (AMD EPYC)."]}}